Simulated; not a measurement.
{"property": "binding energies and charge levels of a defect pair", "host": "monoclinic ZrO₂", "formula": "ZrO2", "space_group": "P2_1/c", "defect": "Ge on a site of Zr next to Y on a site of Zr", "symbol": "Ge_Zr–Y_Zr", "method": "The defects' values and the gaps are calculated by DFT, and not measured. The main ones are the hybrid HSE06's, with PBE0's and r²SCAN's beside them where those were obtained. The program is the DFT code, a plane-wave PAW code, at 420 eV, with one mean-value k-point in each supercell. In every functional the cell is held at r²SCAN's lattice, and the host's sites and the distances between them are r²SCAN's. At each charge r²SCAN relaxed many starts in the small cell (sites, bonds made or broken, spins and random moves), and the best of those in the main cell. HSE06 then relaxed the best few at the charges that might be stable, with further starts where a carrier might settle on one atom. PBE0, whose gap is wider, relaxed HSE06's lowest states again. Charged cells have Kumagai and Oba's correction (Phys. Rev. B 89, 195205), by our own code, with the static permittivity. Band edges are the perfect crystal's in the same functional, a hybrid's from a coarse mesh plus r²SCAN's change to a fine one, and they aren't shifted to the measured gap. As a check of the size, r²SCAN's lowest structures were relaxed again in the large cell. There is no spin–orbit coupling, dispersion term or vibrational energy. Each run's spin is collinear and fixed. Open shells with no net spin were tried only on dangling bonds in a covalent crystal, or where some moments had turned over by themselves. Holes on separate anions were mostly tried only with parallel spins, so their net spin is undecided.", "known_error": "Against 60 measured levels of pairs, most of them in Si and none a deep one in an oxide, this method's HSE06 missed by 0.09 eV on average and by at most 0.42, so close levels or spins may be in the wrong order, and 14 of the 60 came out metastable or at or beyond a band's edge. Against 18 measured binding energies HSE06 missed by 0.21 eV on average and by at most 0.74, nearly always binding too strongly. Other functionals' values weren't checked against measurements. Levels in wide-gap oxides and nitrides are probably less sure, since they move with the share of exact exchange. The large cell moved about 95% of r²SCAN's levels and bindings by 0.09 eV or less, though it tends to move a layered host's further. Searching 61 defects again, with three times the random moves, found a lower state in HSE06 for 5 of them, by 0.2 to 0.5 eV, and at 7 of 183 stable charges.", "definitions": "The two parts are nearest neighbours of their kinds of site, and an interstitial lies beside its partner or on an atom beside it. A binding energy is the separate parts' energy less the pair's, so it's positive where they attract. At a fixed charge the parts share it in the cheapest way that their counted states allow, which may leave a hole (h⁺) or an electron (e⁻) to the crystal. At a given Fermi level each has its own stable charge, and electrons come and go at that level. A neutral defect is the lowest of its neutral state and its charged ones with their carriers given to the crystal, at the band's edge or self-trapped. Each charge has the lowest sites, shape and spin that were found for it, so a level may join states on unlike sites. Levels are thermodynamic. Stable charges, structures and unlabelled values are HSE06's. A level at or just beyond an edge is of a localised state, and may lie inside the real gap, above all where HSE06's is too narrow. Another functional's values are for the same charges, from its own valence band, and may lie outside its own gap. They're left out where no such state was obtained in it, or its lowest isn't counted. A state isn't counted if a carrier has over 30% of its weight spread on the far half of the atoms, so shallow, hydrogen-like levels are missing, and such a donor or acceptor shows as charged across the gap. Nor is one in which the host breaks down at an extreme charge, by joining its anions with more holes than the parts bring or by further atoms leaving their sites, though most that have a milder charge's shape do count, as do most pairs with v_O at +2. Such states weren't searched in full. A state's energy is its cell's less the perfect cell's, with its electrons exchanged at the valence band's top and no reservoir for its atoms. Its nearest atoms are in Å from its middle. An atom's moment is the spin in its share of the cell, which can be a neighbour's dangling bond's. A small v is a vacancy.", "notes_with_values_in_HSE06_unless_they_name_another_method": ["Some of these results are doubtful; see the notes after them."], "band_gap_eV": {"HSE06": 5.21, "PBE0": 5.97, "r2SCAN": 4.16}, "binding_energies": {"at_fixed_charge": [{"reaction": "Ge_Zr(+1) + Y_Zr(0) → Ge_Zr–Y_Zr(+1)", "doubt": "Undecided, since in HSE06 it would move by +0.4 eV with the rearranged states that aren't counted.", "binding_eV": {"HSE06": 0.46, "PBE0": 0.45}}, {"reaction": "Ge_Zr(+1) + Y_Zr(-1) → Ge_Zr–Y_Zr(0)", "binding_eV": {"HSE06": 0.62, "PBE0": 0.62, "r2SCAN": 0.59, "r2SCAN_in_the_large_cell": 0.58}}, {"reaction": "Ge_Zr(0) + Y_Zr(-1) → Ge_Zr–Y_Zr(-1)", "binding_eV": {"HSE06": 0.3, "PBE0": 0.3, "r2SCAN": 0.3, "r2SCAN_in_the_large_cell": 0.29}}, {"reaction": "Ge_Zr(-2) + Y_Zr(-1) → Ge_Zr–Y_Zr(-3)", "binding_eV": {"HSE06": -0.22, "PBE0": -0.22, "r2SCAN": -0.21, "r2SCAN_in_the_large_cell": -0.23}}], "by_fermi_level_in_HSE06": [{"fermi_level": "the host's own trapped hole's", "reaction": "Ge_Zr(+1) + Y_Zr(+1) + e⁻ → Ge_Zr–Y_Zr(+1)", "binding_eV": {"HSE06": 0.33}}, {"fermi_level": "mid-gap", "reaction": "Ge_Zr(0) + Y_Zr(-1) → Ge_Zr–Y_Zr(-1)", "binding_eV": {"HSE06": 0.3}}, {"fermi_level": "the conduction band's bottom", "reaction": "Ge_Zr(-2) + Y_Zr(-1) → Ge_Zr–Y_Zr(-3)", "binding_eV": {"HSE06": -0.22}}], "between_neutral_defects_in_HSE06": {"binding_eV": {"HSE06": 0.72}, "with_their_carriers_in_the_crystal": []}, "further_apart_in_r2SCAN": {"charge": -1, "about": "Some pairings beyond nearest neighbours, on the nearest pair's kinds of site, each relaxed once at its spin, with no search. A negative energy means that it's bound more strongly.", "pairings": [{"sites_apart_Å": 4.56, "energy_above_the_nearest_pair_eV": {"r2SCAN": 0.32}}]}}, "stable_charges_in_HSE06": [1, 0, -1, -3], "charge_transition_levels": [{"transition": "(+1/0)", "above_valence_band_eV": {"HSE06": 0.32, "PBE0": 0.7}, "below_conduction_band_in_HSE06_eV": 4.89}, {"transition": "(0/-1)", "above_valence_band_eV": {"HSE06": 0.9, "PBE0": 1.28, "r2SCAN": 0.32, "r2SCAN_in_the_large_cell": 0.33}, "below_conduction_band_in_HSE06_eV": 4.3}, {"transition": "(-1/-3)", "above_valence_band_eV": {"HSE06": 3.97, "PBE0": 4.35, "r2SCAN": 3.29, "r2SCAN_in_the_large_cell": 3.31}, "below_conduction_band_in_HSE06_eV": 1.24}], "levels_of_metastable_charges_between": [{"transition": "(-1/-2)", "above_valence_band_eV": {"HSE06": 4.26, "r2SCAN": 3.55}, "below_conduction_band_in_HSE06_eV": 0.94}, {"transition": "(-2/-3)", "above_valence_band_eV": {"HSE06": 3.67, "r2SCAN": 3.04}, "below_conduction_band_in_HSE06_eV": 1.54}], "parts_alone": {"Ge_Zr": {"stable_charges_in_HSE06": [1, 0, -2], "charge_transition_levels": [{"transition": "(+1/0)", "above_valence_band_eV": {"HSE06": 0.58, "PBE0": 0.96, "r2SCAN": 0.04, "r2SCAN_in_the_large_cell": 0.03}, "below_conduction_band_in_HSE06_eV": 4.63}, {"transition": "(0/-2)", "above_valence_band_eV": {"HSE06": 3.71, "PBE0": 4.09, "r2SCAN": 3.04, "r2SCAN_in_the_large_cell": 3.05}, "below_conduction_band_in_HSE06_eV": 1.5}], "levels_of_metastable_charges_between": [{"transition": "(0/-1)", "above_valence_band_eV": {"HSE06": 3.96, "PBE0": 4.35, "r2SCAN": 3.24, "r2SCAN_in_the_large_cell": 3.25}, "below_conduction_band_in_HSE06_eV": 1.25}, {"transition": "(-1/-2)", "above_valence_band_eV": {"HSE06": 3.46, "PBE0": 3.84, "r2SCAN": 2.84, "r2SCAN_in_the_large_cell": 2.84}, "below_conduction_band_in_HSE06_eV": 1.75}]}, "Y_Zr": {"stable_charges_in_HSE06": [1, 0, -1], "charge_transition_levels": [{"transition": "(+1/0)", "above_valence_band_eV": {"HSE06": 0.31, "PBE0": 0.68}, "below_conduction_band_in_HSE06_eV": 4.9}, {"transition": "(0/-1)", "above_valence_band_eV": {"HSE06": 0.48, "PBE0": 0.86}, "below_conduction_band_in_HSE06_eV": 4.73}]}}, "states": [{"method": "HSE06", "charge": 1, "stable_for_fermi_levels_eV": [0.0, 0.32], "net_spin_μB": 2, "structure": "One Ge lies 0.32 Å from a 7-fold site of Zr, with 6 O at 1.86 to 2.04 Å. One Y lies on a 7-fold site of Zr, with 7 O at 2.19 to 2.60 Å. Those two atoms are 3.99 Å apart. Its largest moments, in μB, are 0.75 on O, 0.52 on O and 0.46 on O.", "energy_eV": {"HSE06": 234.144}, "of_which_Kumagai_Oba_correction_eV": -0.011, "nearest_atoms": ["Ge 1.44 1.34 -0.33", "Y -1.44 -1.34 0.33", "O -0.18 2.25 -0.41", "O 0.80 -0.08 0.71", "O 0.70 0.50 -1.90", "O 2.18 2.35 1.15", "O 2.48 2.66 -1.33", "O 2.96 0.13 -0.96", "O -2.18 0.12 -1.13", "O -0.56 -2.22 2.16", "O -0.05 -2.87 -0.55", "O -2.59 0.15 1.59", "O -3.03 -2.60 1.36", "O -2.56 -2.55 -1.34", "O 2.73 -0.15 1.77"], "next_state_found": {"method": "HSE06", "higher_by_eV": {"HSE06": 0.07}, "net_spin_μB": 2, "structure": "One Ge lies 0.34 Å from a 7-fold site of Zr, with 6 O at 1.86 to 2.03 Å. One Y lies on a 7-fold site of Zr, with 7 O at 2.15 to 2.67 Å. Those two atoms are 4.03 Å apart. Its largest moments, in μB, are 0.80 on O, 0.51 on O and 0.46 on O."}}, {"method": "HSE06", "charge": 0, "stable_for_fermi_levels_eV": [0.32, 0.9], "net_spin_μB": 1, "structure": "One Ge lies 0.31 Å from a 7-fold site of Zr, with 6 O at 1.86 to 2.01 Å. One Y lies on a 7-fold site of Zr, with 7 O at 2.16 to 2.59 Å. Those two atoms are 3.99 Å apart. Its largest moments, in μB, are 0.53 on O and 0.45 on O.", "energy_eV": {"HSE06": 234.462}, "of_which_Kumagai_Oba_correction_eV": 0, "nearest_atoms": ["Ge 1.42 1.37 -0.32", "Y -1.42 -1.37 0.32", "O -0.21 2.28 -0.40", "O 0.77 -0.05 0.72", "O 0.67 0.54 -1.90", "O 2.15 2.39 1.16", "O 2.45 2.70 -1.32", "O 2.92 0.18 -0.95", "O -0.21 -2.99 -0.45", "O -2.20 0.14 -1.12", "O -0.63 -2.11 2.27", "O -3.06 -2.58 1.37", "O -2.62 0.19 1.59", "O -2.63 -2.51 -1.34", "O 2.70 -0.10 1.78"], "next_state_found": {"method": "HSE06", "higher_by_eV": {"HSE06": 0.38}, "net_spin_μB": 1, "structure": "One Ge lies on a 7-fold site of Zr, with 6 O at 1.84 to 2.10 Å. One Y lies on a 7-fold site of Zr, with 7 O at 2.16 to 2.38 Å. Those two atoms are 3.79 Å apart. Its largest moments, in μB, are 0.83 on O."}}, {"method": "HSE06", "charge": -1, "stable_for_fermi_levels_eV": [0.9, 3.97], "net_spin_μB": 0, "structure": "One Ge lies on a 7-fold site of Zr, with 6 O at 1.83 to 2.15 Å. One Y lies on a 7-fold site of Zr, with 7 O at 2.18 to 2.40 Å. Those two atoms are 3.80 Å apart.", "energy_eV": {"HSE06": 235.365}, "of_which_Kumagai_Oba_correction_eV": 0.164, "nearest_atoms": ["Ge 1.36 1.30 -0.28", "Y -1.36 -1.30 0.28", "O 0.54 -0.06 0.64", "O -0.19 2.34 -0.46", "O 2.14 2.38 1.11", "O 0.68 0.58 -1.96", "O 2.89 0.22 -0.94", "O 2.50 2.76 -1.37", "O -0.20 -2.98 -0.49", "O -0.59 -2.09 2.24", "O -2.19 0.18 -1.17", "O -3.04 -2.53 1.34", "O -2.62 0.23 1.56", "O -2.61 -2.48 -1.39", "O 2.85 -0.09 1.81"], "next_state_found": {"method": "HSE06", "higher_by_eV": {"HSE06": 0.17}, "net_spin_μB": 0, "structure": "One Ge lies on a 7-fold site of Zr, with 6 O at 1.85 to 2.36 Å. One Y lies on a 7-fold site of Zr, with 7 O at 2.16 to 2.61 Å. Those two atoms are 4.07 Å apart."}}, {"method": "HSE06", "charge": -2, "stable_for_fermi_levels_eV": null, "net_spin_μB": 1, "structure": "One Ge lies 0.36 Å from a 7-fold site of Zr, with 3 O at 1.81 to 1.89 Å. One Y lies on a 7-fold site of Zr, with 7 O at 2.18 to 2.36 Å. Those two atoms are 3.66 Å apart. Its largest moments, in μB, are 0.47 on Ge.", "energy_eV": {"HSE06": 239.63}, "of_which_Kumagai_Oba_correction_eV": 0.44}, {"method": "HSE06", "charge": -3, "stable_for_fermi_levels_eV": [3.97, 5.21], "net_spin_μB": 0, "structure": "One Y lies on a 7-fold site of Zr, with 7 O at 2.16 to 2.41 Å. One Ge lies 0.34 Å from a 7-fold site of Zr, with 3 O at 1.88 to 2.04 Å. Those two atoms are 3.80 Å apart.", "energy_eV": {"HSE06": 243.299}, "of_which_Kumagai_Oba_correction_eV": 0.899, "nearest_atoms": ["Y -1.30 1.36 0.26", "Ge 1.30 -1.36 -0.26", "O -0.29 -0.39 -0.49", "O 0.40 -2.89 0.57", "O 0.83 -2.04 -2.12", "O 0.55 2.45 0.61", "O -2.04 2.89 -1.22", "O -0.50 0.63 2.27", "O -2.94 0.15 1.31", "O -2.47 2.95 1.52", "O -2.54 0.24 -1.47", "O 3.39 -2.57 -1.33", "O 2.42 0.35 1.44", "O 2.89 0.43 -1.47", "O 2.88 -2.49 1.66"], "next_state_found": {"method": "HSE06", "higher_by_eV": {"HSE06": 0.07}, "net_spin_μB": 0, "structure": "One Y lies on a 7-fold site of Zr, with 7 O at 2.18 to 2.37 Å. One Ge lies 0.30 Å from a 7-fold site of Zr, with 3 O at 1.93 to 1.97 Å. Those two atoms are 3.13 Å apart."}}, {"method": "HSE06", "charge": -5, "stable_for_fermi_levels_eV": null, "net_spin_μB": 0, "structure": "One Y lies on a 7-fold site of Zr, with 7 O at 2.18 to 2.35 Å. One Ge lies between the sites, with 2 O at 1.85 to 1.92 Å and 2 Zr at 2.76 to 2.80 Å. A 7-fold site of Zr is empty, 3.96 Å from the Y and 1.75 Å from the Ge. Those two atoms are 3.09 Å apart.", "energy_eV": {"HSE06": 255.319}, "of_which_Kumagai_Oba_correction_eV": 2.303}], "search": {"charges_tried": [-5, -4, -3, -2, -1, 0, 1, 2], "r2SCAN_relaxations_in_the_small_cell": 449, "r2SCAN_relaxations_in_the_main_cell": 47, "HSE06_relaxations": 31}, "host_crystal": {"lattice": "relaxed in r²SCAN", "primitive_cell_Å": ["5.1540 0.0000 -0.0098", "0.0000 5.2256 0.0000", "-0.8618 0.0000 5.2606"], "atoms_Å": ["Zr 0.9036 0.2201 1.5249", "Zr 3.3885 5.0055 3.7259", "Zr 3.8195 2.8328 1.0956", "Zr 0.4727 2.3927 4.1552", "O -0.1904 3.8812 2.7459", "O 4.4826 1.3444 2.5049", "O 4.0516 1.2684 5.1352", "O 0.2405 3.9572 0.1156", "O 1.6574 0.8734 3.4432", "O 2.6348 4.3522 1.8076", "O 2.2039 3.4861 4.4379", "O 2.0883 1.7394 0.8129"], "static_permittivity_in_r2SCAN_xx_yy_zz": [22.5, 21.0, 16.8], "supercells": {"small": {"atoms": 72, "nearest_image_Å": 9.6}, "main": {"atoms": 144, "nearest_image_Å": 12.5, "matrix": [[-1, -2, -1], [1, -2, 1], [-2, 1, 1]], "k_point": [0.23, -0.23, 0.208]}, "large": {"atoms": 288, "nearest_image_Å": 16}}}, "notes_on_the_results": {"notes_with_values_in_HSE06_unless_they_name_another_method": ["Ge_Zr–Y_Zr(+1) has a state in which atoms of the host have joined or left their sites to take the further holes, which isn't counted. It would lie under the less positive charges for a Fermi level below 1.17 eV. The state that is given lies 1.13 eV above it.", "Ge_Zr–Y_Zr(+2) has a state in which atoms of the host have joined or left their sites to take the further holes, which isn't counted. It would lie under the less positive charges for a Fermi level below 0.73 eV.", "Y_Zr(+1) has a state in which atoms of the host have joined or left their sites to take the further holes, which isn't counted. It would lie under the less positive charges for a Fermi level below 0.91 eV. The state that is given lies 1.03 eV above it.", "Y_Zr(+2) has a state in which atoms of the host have joined or left their sites to take the further holes, which isn't counted. It would lie under the less positive charges for a Fermi level below 0.67 eV.", "In HSE06 the host traps a hole by itself, 0.17 eV from the band's edge, so a further one that a defect holds no more than 0.05 eV deeper isn't counted."]}, "run_times": ["search of many r²SCAN relaxations, four at a time, in the small cell, 10 runs (72 atoms): 705 to 1,211 s each on 16 vCPUs (AMD EPYC).", "r²SCAN relaxation, in the main cell, 49 runs: 39 to 306 s each on 8 vCPUs (AMD EPYC, Intel Xeon).", "HSE06 band edges, in the primitive cell (12 atoms): 15 s on 32 vCPUs (AMD EPYC).", "r²SCAN band edges, in the primitive cell, 2 runs (12 atoms): 4 to 33 s each on 32 vCPUs (AMD EPYC).", "HSE06 relaxation, in the main cell, 32 runs: 6 to 34 s each on one H100.", "r²SCAN relaxation, in the large cell, 5 runs: 4 to 10 s each on one H100.", "PBE0 relaxation, in the main cell, 6 runs: 5 to 13 s each on one H100.", "PBE0 band edges, in the primitive cell (12 atoms): 13 s on 32 vCPUs (AMD EPYC)."]}